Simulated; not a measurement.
{"formula": "Rb2U2O7", "space_group": "P2_1/c", "property": "surface energy and band edges", "of": {"face": "(1 0 0)", "termination": "Rb, with O at 1.54 Å beneath it as cut"}, "method": {"name": "r²SCAN on a slab, with HSE06 for the band edges that are marked so", "program": "dft", "known_error": "In our tests on ten faces, ionisation energies were on average 0.4 eV off in HSE06 and 0.8 in r²SCAN, and up to 1.1 and 1.7 too low (MgO), and seven faces' affinities 0.3 and 0.4 eV off on average, and up to 0.9 and 1.2; the surface energy is untested."}, "notes": ["The cut parts a slightly buckled plane of atoms, and a face that ends in the whole plane can have very different values.", "The cut breaks 21.3 Rb–O (2.81 to 2.92 Å) bonds per nm², for the two new faces together.", "The slab is bare and stoichiometric. A learned potential (PET-OMat) chose its cut and starting positions, from which r²SCAN relaxed it, with its middle held. A reconstruction may have been missed.", "The remaining notes are on the crystal's structure and ground state.", "A real form can lie above another if it is made at high pressure or temperature. DFT can also misrank two forms, as r²SCAN puts rutile above anatase, and hcp Co above bcc.", "Where empty 5f levels set the gap, that in r²SCAN can be far narrower than a hybrid functional's, and we haven't tested it against measurement.", "With spin–orbit coupling a gap in r²SCAN is usually too narrow, so it needn't be nearer the real one than the gap without."], "structure": {"cell": {"a": 7.382, "b": 8.045, "c": 6.99, "beta": 108.72}, "sites": [["Rb", "4e", 0.4932, 0.1195, 0.2268], ["U", "4e", 0.0067, 0.6217, 0.7776], ["O", "2a", 0, 0, 0], ["O", "4e", 0.0153, 0.6387, 0.1092], ["O", "4e", 0.2587, 0.1371, 0.8087], ["O", "4e", 0.2729, 0.6193, 0.8665]], "relaxed_in": "r²SCAN", "starting_structure": "a measured one from the Crystallography Open Database", "slab": {"atoms": 66, "thickness_A": 21.0, "surface_cell": {"a": 6.99, "b": 8.05, "gamma": 90.0}}}, "values": {"surface_energy_J_per_m2": 0.42, "ionisation_energy_eV": 3.18, "electron_affinity_eV": 1.08, "ionisation_energy_hse06_eV": 4.04, "electron_affinity_hse06_eV": 0.4, "gap_at_face_eV": 2.09, "tensile_surface_stress_averaged_over_directions_N_per_m": 0.6, "outer_atoms_move_out_from_slab_middle_A": {"Rb": -0.46}}, "ground_state": {"method": "r²SCAN", "program": "dft", "energy_above_hull_meV_per_atom": 12, "magnetic_order": "none"}, "notes_on_the_results": {"notes": ["The band edges in HSE06 rest on its gap for the crystal, of 3.64 eV. Spin–orbit coupling, which is left out, may narrow this gap, as it does those of UO₃'s forms by 0.4 to 1.0 eV (Wei et al., 2025). Without it, HSE06's gaps for four of those are 0.3 to 1.3 eV wider than the measured ones.", "The values leave out spin–orbit coupling, which takes the crystal's gap from 2.09 to 1.59 eV, and can move both band edges.", "The remaining notes are on the crystal's structure and ground state.", "The crystal lies 12 meV per atom above another structure of this formula, one built by analogy with a form of Ba₂U₂O₇, in space group Imma."]}, "run_times": {"this_property": ["The learned potential PET-OMat, first guess at the structure, which DFT may not use (22 atoms): 11 s on 4 vCPUs (AMD EPYC).", "The learned potential PET-OMat, screening and relaxations of candidate slabs, 4 runs: from 2.6 min (at most 128 atoms, 1 face) to 11 min (at most 128 atoms, 14 faces) on 16 vCPUs (AMD EPYC), summing to 22 min.", "r²SCAN relaxation in a fixed cell, 6 runs (cell with vacuum): from 30 s (44 atoms, 6 k-points, 5 steps) to 2.7 min (132 atoms, 4 k-points, 8 steps) on 16 vCPUs (AMD EPYC), summing to 7.0 min.", "r²SCAN single point, 8 runs: from 13 s (44 atoms, 24 k-points) to 1.9 min (132 atoms, 6 k-points, cell with vacuum) on 16 vCPUs (AMD EPYC), summing to 5.2 min.", "r²SCAN single point, 4 runs: from 12 s (22 atoms, 3×3×3 k-mesh) to 37 s (44 atoms, 4 k-points, cell with vacuum) on 4 vCPUs, summing to 96 s.", "r²SCAN single point with band energies, 3 runs (cell with vacuum): from 43 s (66 atoms, 9 k-points, bands at 16 k-points) to 3.3 min (132 atoms, 6 k-points, bands at 17 k-points) on 16 vCPUs (AMD EPYC), summing to 5.2 min.", "r²SCAN single point with band energies, 2 runs (22 atoms, bands at 1 k-point): 15 s (3×3×3 k-mesh) and 16 s (24 k-points) on 4 vCPUs (Intel Xeon).", "HSE06 single point with band energies (22 atoms, 24 k-points, bands at 3 k-points): 2.5 min on 16 vCPUs (AMD EPYC).", "HSE06 single point, 2 runs (44 atoms, 4 k-points, cell with vacuum): 12 to 20 min each on 16 vCPUs (AMD EPYC).", "HSE06 single point (88 atoms, 2 k-points, cell with vacuum): 83 min on 32 vCPUs (Intel Xeon).", "Together these used 64 vCPU-hours.", "These runs were for 3 cuts of its faces together."]}}